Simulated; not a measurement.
{"material": "amorphous Si₅₄Al₄₆ oxide", "family": "silicate glasses and oxynitrides", "design": {"base": "Si", "second": "Al", "second_percent": 46, "third": null, "third_percent": 0, "fourth": null, "fourth_percent": 0, "nitrogen": 0}, "nominal_atomic_percent": {"Al": 16.61, "O": 63.9, "Si": 19.49}, "method": "One cell of this glass, which learned potentials quenched from the melt and DFT then relaxed. One cell's values scatter about the glass's. Springs kept the hot anions from pairing. So fast a quench leaves more disorder than a real glass has, and the composition may really crystallise or unmix. VASP then calculated the cells in r²SCAN+rVV10 at one k-point, without spin. A cell counts as relaxed if no force is over 0.15 eV/Å. A learned potential proposes how the ions follow a strain or a field, and directions in which it slides are pinned. That can leave one cell's modulus a fifth too high. The moduli are Voigt's averages, an upper bound. Neighbours are counted within 1.32 times the cation's usual distance to its three nearest anions, and their means are over the cations. The mean bond length averages each kind of bond's median. The formation energy is from the elements' crystals and molecules, whose runs had their own cutoff and k-meshes, with no correction. The electrons' responses are plain r²SCAN's. The spectrum is of independent electrons on a finer mesh, with the empty bands raised by HSE06's shift. Tauc's line is fitted where α is 30,000 to 200,000 per cm, and no gap is given where it ends well below the cells' lowest transitions. The index is at 633 nm, from ε∞ in a finite field, with that spectrum's dispersion.", "check_against_measurements": {"summary": "Against measurements on dense films and bulk glasses of oxides and oxynitrides, this method's mean error, and its root-mean-square error in a change, were: density 1% low and 5% (45 cases); Young's modulus 18% low and 21% (29 cases); index 1% high and 3% (34 cases); dielectric constant κ 3% low and 37% (76 cases); Tauc gap 13% low and 23% (31 cases, and 1 with no value). Over amorphous materials of all sorts, they were 1% high and 2% for 50 bond lengths, and 1% high and 13% for 53 coordination numbers. No formation energy or thermal conductivity was compared.", "properties": {"density": {"bar": "met", "least_change_taken_as_resolved": "12%"}, "Young's modulus": {"bar": "missed, with an error in a change of 21% (23% among films), against a bar of 11% and 64% for predicting no change", "least_change_taken_as_resolved": "26%"}, "refractive index": {"bar": "missed, with an error in a change of 4.1% among films, against a bar of 3.5% and 19% for predicting no change", "least_change_taken_as_resolved": "7%"}, "dielectric constant κ": {"bar": "missed, with an error in a change of 37% (45% among films), against a bar of 15% and 90% for predicting no change", "least_change_taken_as_resolved": "45%"}, "Tauc gap": {"bar": "missed, with an error in a change of 23%, against a bar of 9% and 39% for predicting no change", "least_change_taken_as_resolved": "26%"}, "mean bond length": {"bar": "missed, with an error in a change of 2.7% among films, against a bar of 2% and 22% for predicting no change", "least_change_taken_as_resolved": "4%"}, "mean coordination number": {"bar": "missed, with an error in a change of 13% (15% among films), against a bar of 10% and 69% for predicting no change", "least_change_taken_as_resolved": "17%"}}}, "atoms_in_the_cell": {"Al": 16, "O": 62, "Si": 19}, "density_g_per_cm3": 2.613, "youngs_modulus_gpa": 81.991, "mean_coordination": 4.143, "mean_bond_length_angstrom": 1.696, "formation_energy_ev_per_atom": -3.029, "static_dielectric_constant": 6.086, "refractive_index": 1.556, "tauc_gap_ev": 6.448, "bulk_modulus_gpa": 54.073, "shear_modulus_gpa": 32.868, "electronic_dielectric_constant": 2.393, "hse06_gap_between_levels_at_gamma_ev": 5.905, "failures": [], "structure_from_the_learned_potential": {"cubic_cell_side_angstrom": 10.778, "positions_angstrom": {"Al": [[1.789, 3.334, 9.25], [5.519, 9.071, 1.662], [2.496, 1.53, 3.941], [8.601, 9.703, 2.197], [6.662, 4.468, 7.193], [5.179, 6.112, 5.506], [9.992, 3.719, 10.653], [9.935, 3.205, 4.048], [7.762, 4.254, 2.109], [2.138, 6.228, 7.92], [2.654, 6.802, 4.884], [5.026, 1.091, 5.902], [3.776, 3.766, 5.523], [10.338, 1.016, 8.368], [7.963, 5.926, 9.827], [10.481, 5.952, 9.083]], "O": [[0.072, 3.183, 2.547], [5.876, 7.22, 1.778], [4.651, 1.207, 9.967], [10.761, 4.284, 5.503], [4.721, 5.555, 0.062], [9.947, 6.039, 7.39], [4.165, 9.228, 2.62], [6.062, 7.02, 4.361], [5.33, 4.373, 6.067], [6.484, 10.768, 8.56], [0.085, 6.563, 2.524], [0.225, 2.483, 7.576], [6.736, 1.201, 5.656], [2.523, 2.27, 2.343], [2.383, 3.711, 6.634], [1.23, 4.955, 8.783], [7.113, 1.314, 10.703], [2.148, 7.972, 3.78], [2.69, 9.24, 7.324], [1.502, 6.324, 6.187], [0.985, 3.102, 0.1], [6.107, 4.55, 8.863], [3.966, 7.502, 5.878], [6.005, 4.542, 2.318], [4.613, 1.929, 7.406], [7.661, 8.804, 7.224], [9.318, 7.185, 9.708], [9.689, 1.762, 9.96], [3.618, 5.353, 4.664], [7.851, 3.271, 6.917], [10.035, 6.846, 4.915], [8.827, 9.86, 9.298], [9.262, 1.948, 5.068], [6.562, 6.326, 6.811], [0.451, 10.302, 8.231], [10.738, 9.066, 0.052], [10.706, 5.419, 0.231], [3.954, 2.134, 4.834], [8.293, 6.828, 2.963], [5.732, 9.843, 0.19], [1.767, 9.656, 1.769], [2.334, 9.402, 9.938], [6.848, 7.114, 9.245], [8.653, 3.124, 0.954], [9.743, 8.939, 3.253], [1.984, 4.844, 1.766], [6.937, 9.166, 2.867], [7.424, 5.471, 0.649], [8.294, 8.706, 0.795], [4.653, 10.182, 5.863], [2.444, 10.617, 4.065], [8.74, 0.695, 7.348], [2.299, 1.703, 8.857], [1.813, 7.249, 0.644], [1.138, 2.174, 4.905], [8.936, 0.531, 1.634], [1.14, 7.569, 8.557], [8.579, 4.148, 3.565], [3.801, 5.962, 8.334], [5.182, 8.45, 7.82], [9.126, 4.65, 9.394], [3.671, 3.601, 9.378]], "Si": [[2.645, 9.366, 3.113], [1.583, 9.194, 8.494], [9.27, 8.681, 10.335], [9.791, 7.352, 3.408], [4.14, 8.945, 6.693], [1.51, 8.844, 0.436], [1.456, 3.279, 1.752], [7.884, 10.19, 8.025], [8.09, 1.882, 6.137], [5.857, 5.659, 1.184], [6.872, 7.528, 3.152], [4.615, 4.985, 9.317], [5.99, 0.341, 10.072], [3.872, 1.966, 8.801], [10.659, 5.887, 6.012], [0.983, 6.036, 1.309], [0.956, 3.053, 6.232], [6.586, 7.666, 7.775], [8.608, 1.531, 0.441]]}}, "structure_relaxed_by_dft": {"cubic_cell_side_angstrom": 10.754, "positions_angstrom": {"Al": [[1.741, 3.297, 9.171], [5.51, 9.048, 1.659], [2.496, 1.521, 3.931], [8.585, 9.687, 2.204], [6.655, 4.452, 7.19], [5.179, 6.084, 5.496], [9.966, 3.73, 10.632], [9.903, 3.211, 4.037], [7.718, 4.232, 2.114], [2.131, 6.211, 7.898], [2.656, 6.784, 4.869], [5.023, 1.091, 5.892], [3.778, 3.751, 5.511], [10.31, 1.016, 8.356], [7.939, 5.92, 9.822], [10.458, 5.95, 9.06]], "O": [[0.075, 3.21, 2.544], [5.853, 7.203, 1.783], [4.625, 1.198, 9.963], [10.736, 4.276, 5.49], [4.687, 5.543, 0.063], [9.913, 6.034, 7.373], [4.154, 9.214, 2.613], [6.081, 6.979, 4.36], [5.334, 4.349, 6.051], [6.468, 0.004, 8.531], [0.106, 6.547, 2.514], [0.244, 2.501, 7.591], [6.731, 1.212, 5.632], [2.509, 2.241, 2.326], [2.389, 3.707, 6.629], [1.216, 4.94, 8.745], [7.087, 1.33, 10.675], [2.144, 7.944, 3.759], [2.668, 9.211, 7.279], [1.501, 6.312, 6.169], [0.973, 3.096, 0.08], [6.081, 4.518, 8.85], [3.972, 7.482, 5.852], [5.959, 4.52, 2.323], [4.61, 1.926, 7.393], [7.642, 8.777, 7.213], [9.287, 7.175, 9.684], [9.662, 1.76, 9.93], [3.614, 5.332, 4.653], [7.858, 3.265, 6.921], [10.005, 6.825, 4.894], [8.801, 9.849, 9.289], [9.272, 1.943, 5.068], [6.539, 6.304, 6.817], [0.437, 10.277, 8.2], [10.725, 9.042, 0.049], [10.697, 5.427, 0.215], [3.956, 2.124, 4.818], [8.287, 6.807, 2.93], [5.739, 9.805, 0.181], [1.763, 9.654, 1.761], [2.341, 9.391, 9.896], [6.814, 7.101, 9.251], [8.632, 3.125, 0.959], [9.732, 8.928, 3.255], [2.0, 4.827, 1.746], [6.921, 9.145, 2.869], [7.389, 5.452, 0.66], [8.284, 8.68, 0.812], [4.653, 10.161, 5.847], [2.42, 10.586, 4.076], [8.728, 0.697, 7.33], [2.289, 1.663, 8.826], [1.848, 7.245, 0.643], [1.156, 2.177, 4.898], [8.913, 0.534, 1.63], [1.131, 7.544, 8.544], [8.529, 4.134, 3.579], [3.791, 5.949, 8.304], [5.157, 8.436, 7.818], [9.096, 4.651, 9.378], [3.637, 3.585, 9.345]], "Si": [[2.633, 9.348, 3.107], [1.571, 9.172, 8.462], [9.251, 8.665, 10.319], [9.78, 7.337, 3.388], [4.13, 8.923, 6.671], [1.525, 8.838, 0.426], [1.454, 3.266, 1.729], [7.868, 10.169, 8.006], [8.088, 1.88, 6.129], [5.817, 5.641, 1.189], [6.868, 7.504, 3.144], [4.588, 4.963, 9.295], [5.974, 0.342, 10.048], [3.859, 1.955, 8.788], [10.631, 5.881, 5.999], [1.006, 6.029, 1.295], [0.959, 3.054, 6.22], [6.56, 7.647, 7.777], [8.585, 1.536, 0.436]]}}, "run_times": ["melt and quench on the learned potential PET-MAD-S 1.6, 3 runs (97 atoms): 6,291 to 6,544 s each on 4 vCPUs (AMD EPYC).", "r²SCAN+rVV10 relaxation in VASP, 6 runs (97 atoms): 187 to 283 s each on 16 vCPUs (AMD EPYC, Intel Xeon).", "r²SCAN response to a field in VASP, 4 runs (97 atoms): 554 to 899 s each on 16 vCPUs (AMD EPYC, Intel Xeon).", "r²SCAN+rVV10 force constants in VASP, 4 runs (97 atoms): 357 to 645 s each on 16 vCPUs (AMD EPYC, Intel Xeon).", "r²SCAN+rVV10 elastic constants in VASP, 6 runs (97 atoms): 476 to 868 s each on 16 vCPUs (AMD EPYC, Intel Xeon).", "HSE06 levels in VASP, 4 runs (97 atoms): 97 to 128 s each on 16 vCPUs (AMD EPYC).", "r²SCAN optical spectrum in VASP, 4 runs (97 atoms): 297 to 627 s each on 16 vCPUs (AMD EPYC, Intel Xeon).", "melt and quench on the learned potential PET-MAD-S 1.6 (with VASP's single points, to correct its pressure), 3 runs (97 atoms): 6,417 to 6,493 s each on 4 vCPUs (AMD EPYC).", "r²SCAN response to a field in VASP (again, by damped steps, as the Born charges had missed their sum rule), 2 runs (97 atoms): 1,303 to 1,658 s each on 16 vCPUs (AMD EPYC)."]}